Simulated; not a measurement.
{"series": "on hydroxylated monoclinic HfO₂(001), with 7.6 bridging OH per nm²: first AlL₃ binds at O–H and loses L as HL; and in this step the grafted group loses L as HL to another O–H", "what_changes": "the ligand L", "about": "These values are gathered from the members' own records, and the series may have further members that aren't given here. A pair of members is compared in the methods that have both. The methods disagree on it if two put it in opposite orders, each by more than any stated margin, and it's otherwise too close to tell if one is within that margin. Signs are counted likewise. A percentage is null where the mean size is within the margin. Agreement between methods doesn't show that they're right.", "quantities": [{"quantity": "the largest rise on the whole way from the reactants to the products, any desorption included, in eV", "methods_and_checks": ["Plane-wave PAW DFT on slabs in VASP 6.6.1, with no zero-point terms. A learned potential proposed the structures, r²SCAN+rVV10 converged them, and any other method is a single point on those. This sort of step missed our check against measurements. Against 4 measured apparent activation energies, of silanes with silica's OH and of water with Al–CH₃, with zero-point terms added, r²SCAN+rVV10 was off by 0.27 eV on average (31% of their mean size), and too low in 2. On the same structures the error was 0.26 eV (30%) in HSE06-D3(BJ), 0.28 eV (33%) in rev-vdW-DF2, 0.48 eV (56%) in RPBE. Of 5 differences over 0.3 eV between those cases, r²SCAN+rVV10 had the right sign in 3, and was off by 0.45 eV (55%) on average. One reference was measured in supercritical CO₂, and one is our slope through two measured rates. No barrier of a metal precursor, or on a nitride, was checked. As a rough test of energies, one molecule's ligand exchanges in r²SCAN+rVV10 released this share of a whole cycle's measured heat, which includes the film's condensation: 72% for Al₂O₃. These checks, and any counts of repeated searches, are from calculations in our DFT code, another code. On our DFT code's structures for 81 cases, VASP's barriers and energies differed from that code's by a mean 0.016 eV in r²SCAN+rVV10 (1.4% of their mean size), by 0.009 eV or less in HSE06-D3(BJ) and RPBE (under 1%), and by 0.031 eV in rev-vdW-DF2 (3%). In the 38 quickest of 64 cases that were repeated whole, r²SCAN+rVV10's values differed by a median 0.013 eV (1%). But three of those searches ended with another path or site, and had values up to fourfold, or 1.5 eV, apart. RPBE has no dispersion term, so can put a state that dispersion binds, as it does a large adsorbed molecule, far too high. The methods' agreement is therefore also counted without it."], "members": [{"member": "Cl", "note": "No saddle was found.", "r²SCAN+rVV10": 1.8, "HSE06-D3(BJ)": 1.78, "rev-vdW-DF2": 1.62, "RPBE": 1.01}, {"member": "Me", "note": "Its own record lists a doubt.", "r²SCAN+rVV10": 0.67, "HSE06-D3(BJ)": 0.71, "rev-vdW-DF2": 0.63, "RPBE": 0.57}], "agreement": {"margin": 0.03, "all methods but RPBE": {"on_each_member's_sign": {"agree": 2, "disagree": 0}, "on_each_pair's_order": {"agree": 1, "disagree": 0}}, "all methods": {"on_each_member's_sign": {"agree": 2, "disagree": 0}, "on_each_pair's_order": {"agree": 1, "disagree": 0}}, "HSE06-D3(BJ) against r²SCAN+rVV10": {"on_each_member's_sign": {"agree": 2, "disagree": 0}, "on_each_pair's_order": {"agree": 1, "disagree": 0}, "mean_difference": 0.01, "mean_absolute_difference_as_percent_of_the_mean_size": 2.4, "mean_absolute_difference_in_changes_between_members_as_percent_of_their_mean_size": 5.3}, "rev-vdW-DF2 against r²SCAN+rVV10": {"on_each_member's_sign": {"agree": 2, "disagree": 0}, "on_each_pair's_order": {"agree": 1, "disagree": 0}, "mean_difference": -0.11, "mean_absolute_difference_as_percent_of_the_mean_size": 8.9, "mean_absolute_difference_in_changes_between_members_as_percent_of_their_mean_size": 12.4}, "RPBE against r²SCAN+rVV10": {"on_each_member's_sign": {"agree": 2, "disagree": 0}, "on_each_pair's_order": {"agree": 1, "disagree": 0}, "mean_difference": -0.445, "mean_absolute_difference_as_percent_of_the_mean_size": 36.0, "mean_absolute_difference_in_changes_between_members_as_percent_of_their_mean_size": 61.1}}}, {"quantity": "the reaction energy, in eV", "methods_and_checks": ["Plane-wave PAW DFT on slabs in VASP 6.6.1, with no zero-point terms. A learned potential proposed the structures, r²SCAN+rVV10 converged them, and any other method is a single point on those. This sort of step missed our check against measurements. Against 4 measured apparent activation energies, of silanes with silica's OH and of water with Al–CH₃, with zero-point terms added, r²SCAN+rVV10 was off by 0.27 eV on average (31% of their mean size), and too low in 2. On the same structures the error was 0.26 eV (30%) in HSE06-D3(BJ), 0.28 eV (33%) in rev-vdW-DF2, 0.48 eV (56%) in RPBE. Of 5 differences over 0.3 eV between those cases, r²SCAN+rVV10 had the right sign in 3, and was off by 0.45 eV (55%) on average. One reference was measured in supercritical CO₂, and one is our slope through two measured rates. No barrier of a metal precursor, or on a nitride, was checked. As a rough test of energies, one molecule's ligand exchanges in r²SCAN+rVV10 released this share of a whole cycle's measured heat, which includes the film's condensation: 72% for Al₂O₃. These checks, and any counts of repeated searches, are from calculations in our DFT code, another code. On our DFT code's structures for 81 cases, VASP's barriers and energies differed from that code's by a mean 0.016 eV in r²SCAN+rVV10 (1.4% of their mean size), by 0.009 eV or less in HSE06-D3(BJ) and RPBE (under 1%), and by 0.031 eV in rev-vdW-DF2 (3%). In the 38 quickest of 64 cases that were repeated whole, r²SCAN+rVV10's values differed by a median 0.013 eV (1%). But three of those searches ended with another path or site, and had values up to fourfold, or 1.5 eV, apart. RPBE has no dispersion term, so can put a state that dispersion binds, as it does a large adsorbed molecule, far too high. The methods' agreement is therefore also counted without it."], "members": [{"member": "Cl", "r²SCAN+rVV10": 1.8, "HSE06-D3(BJ)": 1.78, "rev-vdW-DF2": 1.62, "RPBE": 1.01}, {"member": "Me", "note": "Its own record lists a doubt.", "r²SCAN+rVV10": -0.85, "HSE06-D3(BJ)": -0.85, "rev-vdW-DF2": -0.95, "RPBE": -1.63}], "agreement": {"margin": 0.03, "all methods but RPBE": {"on_each_member's_sign": {"agree": 2, "disagree": 0}, "on_each_pair's_order": {"agree": 1, "disagree": 0}}, "all methods": {"on_each_member's_sign": {"agree": 2, "disagree": 0}, "on_each_pair's_order": {"agree": 1, "disagree": 0}}, "HSE06-D3(BJ) against r²SCAN+rVV10": {"on_each_member's_sign": {"agree": 2, "disagree": 0}, "on_each_pair's_order": {"agree": 1, "disagree": 0}, "mean_difference": -0.01, "mean_absolute_difference_as_percent_of_the_mean_size": 0.8, "mean_absolute_difference_in_changes_between_members_as_percent_of_their_mean_size": 0.8}, "rev-vdW-DF2 against r²SCAN+rVV10": {"on_each_member's_sign": {"agree": 2, "disagree": 0}, "on_each_pair's_order": {"agree": 1, "disagree": 0}, "mean_difference": -0.14, "mean_absolute_difference_as_percent_of_the_mean_size": 10.6, "mean_absolute_difference_in_changes_between_members_as_percent_of_their_mean_size": 3.0}, "RPBE against r²SCAN+rVV10": {"on_each_member's_sign": {"agree": 2, "disagree": 0}, "on_each_pair's_order": {"agree": 1, "disagree": 0}, "mean_difference": -0.785, "mean_absolute_difference_as_percent_of_the_mean_size": 59.2, "mean_absolute_difference_in_changes_between_members_as_percent_of_their_mean_size": 0.4}}}]}